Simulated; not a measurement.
{"formula": "Cs2TiF6", "space_group": "P-3m1", "property": "infrared spectrum", "method": {"name": "r²SCAN, from the harmonic vibrations at Γ and the Born charges", "program": "dft", "known_error": "In our tests of r²SCAN on 200 measured infrared and Raman lines of 41 crystals, half of the frequencies were within 1.6% and nine in ten within 7%, soft ones worst, but no intensity was compared with a measurement."}, "notes": ["By symmetry, the optical modes are 3A1g + 4Eg, seen in Raman spectra alone; 3A2u + 4Eu, seen in infrared spectra alone; and A1u + A2g, seen in neither.", "Only a few kinds of bond are examined in naming a mode's motion, so it may also stretch others.", "The lines are at their harmonic, transverse frequencies. Stability away from Γ wasn't calculated. Intensities are areas, averaged over directions and for a mole of the formula as it's written. A relative one has the largest as 100, and is null where symmetry forbids the line. Brackets give the direction of the field that is absorbed. Only the main shares of the kinetic energy are given.", "The remaining notes are on the crystal's structure and ground state.", "The gap of a halide in r²SCAN is typically 25 to 35% too narrow, by our tests."], "caution": "The crystal's structure or ground state is in some doubt; see the notes after the results.", "structure": {"cell": {"a": 6.206, "c": 4.979}, "sites": [["Cs", "2d", "1/3", "2/3", 0.3003], ["Ti", "1a", 0, 0, 0], ["F", "6i", 0.1447, 0.8553, 0.7885]], "relaxed_in": "r²SCAN", "starting_structure": "a measured one from the Crystallography Open Database"}, "values": {"infrared_active_lines": 7, "strongest_line_cm-1": 558, "its_intensity_km_per_mol": 1589, "total_intensity_km_per_mol": 2799, "highest_polar_longitudinal_frequency_cm-1": 647, "lines": [{"frequency_cm-1": 57, "symmetry": "A1g", "relative_intensity": null, "raman_active": true, "kinetic_energy": "Cs 100%"}, {"frequency_cm-1": 69, "symmetry": "Eg", "relative_intensity": null, "raman_active": true, "kinetic_energy": "Cs 68%, F 32%"}, {"frequency_cm-1": 73, "symmetry": "A2u (∥ c)", "relative_intensity": 4, "raman_active": false, "kinetic_energy": "F 45%, Cs 38%, Ti 17%", "motion": "shifts TiF₆ groups"}, {"frequency_cm-1": 86, "symmetry": "Eg", "relative_intensity": null, "raman_active": true, "kinetic_energy": "F 68%, Cs 32%", "motion": "turns TiF₆ groups"}, {"frequency_cm-1": 96, "symmetry": "Eu (⊥ c)", "relative_intensity": 13, "raman_active": false, "kinetic_energy": "F 49%, Cs 37%", "motion": "shifts TiF₆ groups"}, {"frequency_cm-1": 99, "symmetry": "A2g", "relative_intensity": null, "raman_active": false, "kinetic_energy": "F 100%", "motion": "turns TiF₆ groups"}, {"frequency_cm-1": 159, "symmetry": "Eu (⊥ c)", "relative_intensity": 0, "raman_active": false, "kinetic_energy": "F 99%", "motion": "bends TiF₆ groups"}, {"frequency_cm-1": 187, "symmetry": "A1u", "relative_intensity": null, "raman_active": false, "kinetic_energy": "F 100%", "motion": "bends TiF₆ groups"}, {"frequency_cm-1": 253, "symmetry": "A2u (∥ c)", "relative_intensity": 4, "raman_active": false, "kinetic_energy": "F 72%, Ti 28%", "motion": "bends TiF₆ groups"}, {"frequency_cm-1": 278, "symmetry": "A1g", "relative_intensity": null, "raman_active": true, "kinetic_energy": "F 100%", "motion": "bends TiF₆ groups"}, {"frequency_cm-1": 279, "symmetry": "Eg", "relative_intensity": null, "raman_active": true, "kinetic_energy": "F 100%", "motion": "bends TiF₆ groups"}, {"frequency_cm-1": 289, "symmetry": "Eu (⊥ c)", "relative_intensity": 9, "raman_active": false, "kinetic_energy": "F 74%, Ti 26%", "motion": "bends TiF₆ groups"}, {"frequency_cm-1": 454, "symmetry": "Eg", "relative_intensity": null, "raman_active": true, "kinetic_energy": "F 100%", "motion": "stretches Ti–F antisymmetrically"}, {"frequency_cm-1": 538, "symmetry": "A2u (∥ c)", "relative_intensity": 45, "raman_active": false, "kinetic_energy": "F 57%, Ti 43%", "motion": "stretches Ti–F antisymmetrically"}, {"frequency_cm-1": 558, "symmetry": "Eu (⊥ c)", "relative_intensity": 100, "raman_active": false, "kinetic_energy": "F 52%, Ti 48%", "motion": "stretches Ti–F antisymmetrically"}, {"frequency_cm-1": 589, "symmetry": "A1g", "relative_intensity": null, "raman_active": true, "kinetic_energy": "F 100%", "motion": "stretches Ti–F symmetrically"}]}, "ground_state": {"method": "r²SCAN", "program": "dft", "energy_above_hull_meV_per_atom": 0, "magnetic_order": "none"}, "notes_on_the_results": {"notes": ["The Born charges, as means over directions and each element's atoms, are 1.39 for Cs, 4.30 for Ti and −1.18 for F. A line's dipole needn't follow from the mean Born charges, since their principal values run from −1.97 to −0.72 for F.", "The remaining notes are on the crystal's structure and ground state.", "Learned potentials relaxed some other structures of this formula and put them higher, and DFT didn't calculate them, so one may still be lower."]}, "run_times": {"this_property": ["r²SCAN DFPT Γ-point phonons, permittivity and Born charges with their ground state (9 atoms, 80 k-points, further k-points of its own for the field's response): 9 s on 16 vCPUs (AMD EPYC)."]}}